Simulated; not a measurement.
{"formula": "MgAl2B28", "space_group": "P1", "property": "refractive index and optical absorption", "method": {"name": "r²SCAN by independent particles, moved to HSE06's gap, without excitons, local fields, phonons or spin–orbit coupling", "program": "dft", "known_error": "In our tests on 54 crystals with direct gaps over 1.2 eV, it missed the refractive index measured below the gap by 3% on average, while Abbe numbers were about a quarter too high, and absorption near the edge was often only half the measured."}, "notes": ["The onsets share the error of HSE06's gap. In our tests on 150 semiconductors to which it gave 1 to 4 eV, HSE06 missed the measured gap by 0.3 eV on average, and was up to about 1 eV too narrow in ionic ones.", "Coordinates of k are in the reciprocal axes of the conventional cell."], "caution": "Some of these results are doubtful; see the notes after them.", "structure": {"cell": {"a": 7.159, "b": 7.16, "c": 10.931, "alpha": 101.39, "beta": 102.52, "gamma": 111.38}, "sites": [["Mg", "1a", -0.0048, -0.0004, -0.0035], ["Mg", "1a", 0.4899, 0.2032, 0.2805], ["Al", "1a", 0.0111, 0.6215, 0.3887], ["Al", "1a", 0.2978, 0.6463, 0.6563], ["Al", "1a", 0.7198, 0.5914, 0.125], ["Al", "1a", 0.9558, 0.2638, 0.6966], ["B", "1a", 0.0377, 0.5257, 0.1832], ["B", "1a", 0.0406, 0.3854, 0.0303], ["B", "1a", 0.041, 0.6471, 0.0556], ["B", "1a", 0.115, 0.9751, 0.3083], ["B", "1a", 0.1177, 0.2132, 0.2801], ["B", "1a", 0.123, 0.9885, 0.4757], ["B", "1a", 0.1291, 0.3705, 0.4334], ["B", "1a", 0.1327, 0.2359, 0.5525], ["B", "1a", 0.1949, 0.575, 0.8151], ["B", "1a", 0.1987, 0.807, 0.2247], ["B", "1a", 0.2, 0.3859, 0.1881], ["B", "1a", 0.207, 0.8427, 0.5659], ["B", "1a", 0.2108, 0.5757, 0.9749], ["B", "1a", 0.2277, 0.011, 0.8429], ["B", "1a", 0.2755, 0.214, 0.437], ["B", "1a", 0.2922, 0.382, 0.7179], ["B", "1a", 0.2938, 0.6489, 0.3065], ["B", "1a", 0.3032, 0.8366, 0.0924], ["B", "1a", 0.3069, 0.4189, 0.0554], ["B", "1a", 0.3073, 0.6424, 0.4668], ["B", "1a", 0.3692, 0.851, 0.8514], ["B", "1a", 0.3713, 0.9903, 0.727], ["B", "1a", 0.3823, 0.2391, 0.8052], ["B", "1a", 0.3845, 0.0118, 0.0018], ["B", "1a", 0.3902, 0.2514, 0.9717], ["B", "1a", 0.4594, 0.5778, 0.2244], ["B", "1a", 0.4628, 0.8367, 0.25], ["B", "1a", 0.4661, 0.7002, 0.094], ["B", "1a", 0.5331, 0.5186, 0.6842], ["B", "1a", 0.5377, 0.3847, 0.5287], ["B", "1a", 0.5432, 0.646, 0.5548], ["B", "1a", 0.6092, 0.9683, 0.8084], ["B", "1a", 0.6191, 0.9813, 0.9754], ["B", "1a", 0.6215, 0.2082, 0.7807], ["B", "1a", 0.6293, 0.2329, 0.0526], ["B", "1a", 0.632, 0.3712, 0.9298], ["B", "1a", 0.6926, 0.8011, 0.7245], ["B", "1a", 0.695, 0.3836, 0.6862], ["B", "1a", 0.6978, 0.5815, 0.3142], ["B", "1a", 0.7044, 0.8361, 0.0621], ["B", "1a", 0.7116, 0.579, 0.4753], ["B", "1a", 0.7253, 0.0088, 0.3413], ["B", "1a", 0.7751, 0.2102, 0.9387], ["B", "1a", 0.7873, 0.643, 0.8057], ["B", "1a", 0.7961, 0.3825, 0.2155], ["B", "1a", 0.8018, 0.4165, 0.5556], ["B", "1a", 0.802, 0.6417, 0.9642], ["B", "1a", 0.806, 0.8415, 0.5966], ["B", "1a", 0.8716, 0.8542, 0.3462], ["B", "1a", 0.8725, 0.9852, 0.2238], ["B", "1a", 0.881, 0.2345, 0.3044], ["B", "1a", 0.8837, 0.0099, 0.4992], ["B", "1a", 0.8867, 0.2468, 0.4712], ["B", "1a", 0.958, 0.5808, 0.7249], ["B", "1a", 0.9616, 0.8387, 0.751], ["B", "1a", 0.9668, 0.6983, 0.5973]], "relaxed_in": "r²SCAN", "starting_structure": "a calculated one from the Materials Project"}, "values": {"refractive_index_at_long_wavelengths": 2.97, "electronic_permittivity": 8.8, "refractive_index_at_589_nm": 3.17, "refractive_index_at_589_nm_by_polarisation": {"at 50° from a": 3.15, "at 32° from b": 3.17, "at 20° from c": 3.19}, "birefringence_at_long_wavelengths": 0.027, "birefringence_at_589_nm": 0.039, "abbe_number": null, "onset_of_direct_absorption_at_1_per_μm_eV": 1.86, "onset_above_band_gap_eV": 0.48, "onset_of_direct_absorption_at_10_per_μm_eV": 3.24, "direct_absorption_at_589_nm_per_μm": 3.3, "efficiency_of_an_ideal_solar_cell_0.5_μm_thick_by_direct_absorption_percent": 20.6}, "ground_state": {"method": "r²SCAN", "program": "dft", "energy_above_hull_meV_per_atom": 0, "magnetic_order": "none"}, "notes_on_the_results": {"notes": ["Every transition is moved up by 0.40 eV, which makes the least direct gap 1.53 eV, as in HSE06. The band gap in HSE06 is 1.38 eV, and without phonons nothing is absorbed between the two.", "The transition across r²SCAN's least direct gap, at a point near k = (0.47, 0.02, −0.6), is weak: its Kane energy 2|p|²/m is 0.09 eV, as a mean over polarisations. The first transition at that point whose mean Kane energy is 1 eV or more lies 2.54 eV higher.", "Direct absorption that is under 1 per μm, but can still matter in a thick piece, begins at the least direct gap of 1.53 eV.", "Some polarisation reaches 1 per μm at 1.58 eV, and at 1.93 eV all of them do, a spread of 0.35 eV. The first polarisation lies nearly perpendicular to the ac plane and the last at 32° from c, 89° apart. In between, the strongest absorption falls back to 0.96 per μm, at 1.77 eV.", "Up to 9 eV, the mean ε₂, smoothed, has a peak of 14 at 6.8 eV.", "Light of 589 nm lies above the direct gap, so the index there is the real part of a complex one, which we haven't tested and which can change fast with the wavelength. The mean index rises by 0.0819 from 656 to 486 nm, for an Abbe number of 26.5, which doesn't count, since the crystal absorbs at or near those wavelengths.", "Sunlight (AM1.5G) offers 33.8 mA/cm² above the band gap of 1.38 eV, of which a film 500 nm thick on a mirror, with no reflection at its front, absorbs 20.9 by direct transitions. With only the radiative loss of a perfect absorber with that gap, a film's efficiency would be 20.6%.", "The remaining notes are on the crystal's structure and ground state.", "Learned potentials relaxed some other structures of this formula and put them higher, and DFT didn't calculate them, so one may still be lower.", "At its size, the gap in r²SCAN is typically 20 to 40% too narrow, by our tests, and can be under half the real one."]}, "run_times": {"this_property": ["HSE06 single point with band energies (62 atoms, 36 k-points, bands at 9 k-points): 85 s on 32 vCPUs (AMD EPYC).", "r²SCAN single point with independent-particle optics, 2 runs (62 atoms, 48 k-points): 38 s (1 k-point for the optics, 72 empty bands) and 17 min (131 empty bands) on 16 vCPUs (AMD EPYC).", "Together these used 5.4 vCPU-hours."]}}